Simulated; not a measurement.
{"material": "P6₃/mmc Cr₂AlC(0001) on Pmmn Cu₃Al(100)", "family": "joints between two conductors", "design": {"substrate": "Cu3Al", "film": "Cr2AlC", "fit": 1}, "method": "One abrupt interface between two stoichiometric slabs in vacuum, at 0 K, with the film strained to the substrate. Indices are on the axes of each space group's standard setting. Each crystal was relaxed beforehand in r²SCAN+rVV10 in VASP. The learned potential PET-MAD ranked its faces and endings, and with D3 chose the arrangement, and but for magnetic metals and some other magnets set the film's thinning and inner displacements and each slab's far face, which DFT holds as they are. r²SCAN+rVV10 in our DFT code (PAW, 480 eV, dipole correction) relaxed up to 6 Å on each side of the interface, and the same atoms of each slab alone, for up to three pairs of endings. The values are those of the pair with the highest work of separation less the cost of its two cuts, which is the potential's less what the bare slabs gain in DFT.", "check_against_measurements": {"summary": "The works were compared with published values for 30 pairs. The 6 pairs of solid elements, whose values rest on estimated surface energies, were 0.27 J/m² off (root mean square), but the 24 of a metal on a carbide, nitride or boride, mostly measured as liquid drops and then raised by 28% (the median by which the solid metals' calculated surface energies exceed their liquids' measured surface tensions), were 1.3 J/m² too high on average, and their differences hardly beat predicting none (1.15 against 1.26 J/m²). The work functions of 41 faces, nearly all of elements, were 0.31 eV off, and 0.11 eV too low on average. Works between other compounds, and the distance, are unchecked. About a fifth of the library was added after this comparison: most of its magnets, ordered alloys and semimetals, every crystal of over 24 atoms, and those with Pr, Nd or a noble gas.", "properties": {"work of separation": {"bar": "missed, with an error in a change of 1.18 J/m², against a bar of 0.45 and 1.44 for predicting no change", "least_change_taken_as_resolved": "1.45 J/m²"}, "contact potential": {"bar": "missed, with an error in a change of 0.41 eV, against a bar of 0.30 and 0.82 for predicting no change", "least_change_taken_as_resolved": "0.45 eV"}}}, "warnings": ["Cr₂AlC is taken to have no magnetic order, and so has no spin here, whether or not r²SCAN would give it a moment.", "Nothing tests how far the two crystals would react in time, or whether this interface could be grown. Other faces, endings or oxygen contents can give very different values."], "substrate": {"formula": "Cu3Al", "space_group": "Pmmn", "lattice_lengths_A": [4.175, 5.096, 4.498], "face": "(100)", "cells_in_the_ending": 1, "outer_planes_before_relaxing": "Cu₃Al, Cu₃Al at 2.1 Å", "on_the_relaxed_bare_face": "each element's outermost atom lies at a depth of 0.0 Å for Al and 0.1 Å for Cu", "bare_work_function_eV": 4.94}, "film": {"formula": "Cr2AlC", "space_group": "P6_3/mmc", "lattice_lengths_A": [2.824, 2.824, 12.603], "face": "(0001)", "cells_in_the_ending": 1, "outer_planes_before_relaxing": "Cr, C at 1.1 Å, Cr at 2.1 Å", "on_the_relaxed_bare_face": "each element's outermost atom lies at a depth of 0.0 Å for Cr, 1.0 Å for C and 4.1 Å for Al", "note": "The lattice lengths are the unstrained crystal's, and the bare levels the strained film's.", "bare_work_function_eV": 4.69}, "fit": "13 cells of Cr₂AlC(0001) on 4 of Cu₃Al(100), with [2-750] along [010], in 91.7 Å² and 200 atoms; the film is strained by +2.0% and +0.1% in the plane and −0.9% along its normal", "values": {"work_of_separation_J_per_m2": 4.27, "shortest_distance_across_A": 2.38, "contact_potential_eV": -0.25}, "standard_errors": {}, "definitions": {"work_of_separation_J_per_m2": "The energy to part the interface into two relaxed slabs, with the film still strained.", "shortest_distance_across_A": "The shortest distance between an atom of the substrate and one of the film.", "contact_potential_eV": "The film's work function less the substrate's, on the bare faces that join."}, "search": ["the learned potential PET-MAD, with D3's dispersion, relaxed 32 placings of 2 pairs of endings, and has a work of separation of 4.35 J/m² for this one", "Cu₃Al ends, before relaxing and in one cell of its face, in Cu₃Al, Cu₃Al at 2.1 Å", "Cr₂AlC ends, before relaxing and in one cell of its face, in Cr, C at 1.1 Å, Cr at 2.1 Å"], "other_endings": ["in the same DFT with Cr₂AlC ending in Al, Cr at 2.1 Å, which ranks 0.93 J/m² behind: contact potential −0.42 eV and work of separation 3.29 J/m², with a bare work function of 4.51 eV for Cr₂AlC and Al–Cu nearest across (its joined cell's furthest atom, of Cu, moved 0.24 Å)"], "bonding": "shortest distance across 2.38 Å (Cr–Cu, the film's atom first); contacts within 1.17 times their covalent radii and 0.7 Å of both atoms' shortest: Cr–Cu 32.7 per nm² at 2.38–3.08 Å, Cr–Al 12.0 per nm² at 2.47–3.03 Å", "structure": {"cell_A": [[0.0, 10.192, 0.0], [-8.996, -5.096, 0.0], [0.0, 0.0, 38.4]], "symbols": "Cu Cu Cu Al Cu Cu Cu Al Cu Cu Cu Al Cu Cu Cu Al Cu Cu Cu Al Cu Cu Cu Al Cu Cu Cu Al Cu Cu Cu Al Cu Cu Cu Al Cu Cu Cu Al Cu Cu Cu Al Cu Cu Cu Al Cu Cu Cu Al Cu Cu Cu Al Cu Cu Cu Al Cu Cu Cu Al Cu Cu Cu Al Cu Cu Cu Al Cu Cu Cu Al Cu Cu Cu Al Cu Cu Cu Al Cu Cu Cu Al Cu Cu Cu Al Cu Cu Cu Al Al Cr C Cr Al Cr C Cr Al Cr C Cr Al Cr C Cr Al Cr C Cr Al Cr C Cr Al Cr C Cr Al Cr C Cr Al Cr C Cr Al Cr C Cr Al Cr C Cr Al Cr C Cr Al Cr C Cr Al Cr C Cr Al Cr C Cr Al Cr C Cr Al Cr C Cr Al Cr C Cr Al Cr C Cr Al Cr C Cr Al Cr C Cr Al Cr C Cr Al Cr C Cr Al Cr C Cr Al Cr C Cr Al Cr C Cr", "substrate_atoms": 96, "positions_from_the_learned_potential_A": [[-0.75, -0.0, 7.69], [-2.99, 3.82, 7.69], [-2.99, 1.27, 7.69], [-0.74, 2.55, 7.6], [-3.78, 2.55, 9.77], [-1.52, 3.81, 9.76], [-1.52, 1.28, 9.77], [-3.76, -0.0, 9.76], [-0.75, -0.0, 11.83], [-2.99, 3.82, 11.84], [-2.99, 1.27, 11.84], [-0.76, 2.55, 11.84], [-3.77, 2.57, 13.89], [-1.5, 3.82, 13.88], [-1.54, 1.25, 13.89], [-3.8, 0.01, 13.91], [-0.76, -0.02, 15.99], [-2.94, 3.88, 15.92], [-3.07, 1.31, 15.92], [-0.74, 2.48, 15.91], [-3.75, 2.81, 17.95], [-1.36, 3.65, 17.93], [-1.77, 1.18, 17.97], [-4.01, 0.16, 18.08], [-0.75, 5.09, 7.69], [-2.99, -1.28, 7.69], [-2.99, 6.37, 7.69], [-0.74, 7.64, 7.6], [-3.78, 7.64, 9.77], [-1.52, 8.91, 9.76], [-1.52, 6.38, 9.77], [-3.76, 5.1, 9.76], [-0.75, 5.1, 11.83], [-2.99, -1.27, 11.84], [-2.99, 6.37, 11.84], [-0.76, 7.64, 11.84], [-3.77, 7.66, 13.92], [-1.54, 8.91, 13.92], [-1.5, 6.37, 13.91], [-3.74, 5.13, 13.9], [-0.73, 5.1, 15.97], [-3.03, -1.2, 16.02], [-2.94, 6.46, 16.0], [-0.74, 7.67, 16.02], [-3.79, 7.77, 18.15], [-1.63, 8.86, 18.14], [-1.32, 6.3, 18.11], [-3.5, 5.25, 18.07], [-5.24, 5.09, 7.69], [-7.49, -1.28, 7.69], [-7.49, -3.82, 7.69], [-5.24, -2.55, 7.6], [-8.28, -2.55, 9.77], [-6.02, -1.28, 9.76], [-6.02, 6.38, 9.77], [-8.26, 5.1, 9.76], [-5.25, 5.1, 11.83], [-7.49, -1.27, 11.84], [-7.49, -3.83, 11.84], [-5.25, -2.55, 11.84], [-8.25, -2.58, 13.9], [-6.03, -1.29, 13.92], [-6.01, 6.37, 13.92], [-8.27, 5.08, 13.92], [-5.17, 5.1, 16.01], [-7.52, -1.35, 16.0], [-7.45, -3.91, 16.01], [-5.25, -2.55, 16.03], [-8.3, -2.82, 18.08], [-6.1, -1.36, 18.13], [-5.93, 6.36, 18.16], [-8.39, 4.95, 18.12], [-5.24, -0.0, 7.69], [-7.49, 3.82, 7.69], [-7.49, 1.27, 7.69], [-5.24, 2.55, 7.6], [-8.28, 2.55, 9.77], [-6.02, 3.81, 9.76], [-6.02, 1.28, 9.77], [-8.26, -0.0, 9.76], [-5.25, -0.0, 11.83], [-7.49, 3.82, 11.84], [-7.49, 1.27, 11.84], [-5.25, 2.55, 11.84], [-8.26, 2.54, 13.92], [-6.02, 3.84, 13.92], [-6.03, 1.28, 13.91], [-8.24, -0.01, 13.91], [-5.35, -0.01, 16.0], [-7.47, 3.79, 16.03], [-7.52, 1.26, 16.01], [-5.27, 2.56, 15.97], [-8.26, 2.51, 18.15], [-5.97, 3.95, 18.11], [-6.06, 1.47, 18.11], [-8.17, -0.12, 18.1], [-0.86, 7.24, 30.8], [-2.47, 6.85, 28.64], [-2.01, 8.42, 27.59], [-0.85, 7.24, 26.52], [-2.46, 6.84, 24.44], [-0.87, 7.24, 22.37], [-1.98, 8.41, 21.31], [-2.52, 6.88, 20.24], [-2.93, 5.28, 30.8], [-4.55, 4.89, 28.64], [-4.08, 6.46, 27.59], [-2.92, 5.28, 26.52], [-4.54, 4.89, 24.43], [-2.95, 5.27, 22.32], [-4.1, 6.44, 21.28], [-4.62, 4.88, 20.24], [-0.16, 4.5, 30.8], [-1.78, 4.1, 28.64], [-1.31, 5.67, 27.59], [-0.16, 4.5, 26.52], [-1.77, 4.11, 24.42], [-0.18, 4.51, 22.32], [-1.34, 5.7, 21.26], [-1.85, 4.19, 20.19], [-5.01, 3.32, 30.8], [-6.62, 2.93, 28.64], [-6.16, 4.5, 27.59], [-5.0, 3.32, 26.52], [-6.6, 2.94, 24.44], [-4.99, 3.31, 22.32], [-6.18, 4.48, 21.3], [-6.67, 2.92, 20.27], [-2.24, 2.54, 30.8], [-3.85, 2.14, 28.64], [-3.39, 3.71, 27.59], [-2.23, 2.54, 26.52], [-3.83, 2.15, 24.42], [-2.23, 2.55, 22.28], [-3.42, 3.68, 21.2], [-3.89, 2.04, 20.2], [-8.47, -3.34, 30.8], [-1.09, 1.36, 28.64], [-0.62, 2.93, 27.59], [-8.46, -3.34, 26.52], [-1.08, 1.38, 24.43], [-8.47, -3.29, 22.34], [-0.64, 2.98, 21.19], [-0.96, 1.37, 20.21], [-7.09, 1.36, 30.8], [-8.7, 0.97, 28.64], [-8.23, 2.54, 27.59], [-7.08, 1.36, 26.52], [-8.69, 0.97, 24.44], [-7.05, 1.36, 22.37], [-8.23, 2.55, 21.35], [-8.71, 1.03, 20.27], [-4.32, 0.58, 30.8], [-5.93, 0.18, 28.64], [-5.47, 1.75, 27.59], [-4.31, 0.58, 26.52], [-5.9, 0.2, 24.44], [-4.28, 0.58, 22.32], [-5.48, 1.74, 21.26], [-5.93, 0.13, 20.24], [-1.55, -0.21, 30.8], [-3.16, -0.6, 28.64], [-2.7, 0.97, 27.59], [-1.54, -0.21, 26.52], [-3.14, -0.59, 24.43], [-1.53, -0.18, 22.34], [-2.65, 0.96, 21.2], [-3.13, -0.66, 20.24], [-7.78, 4.11, 30.8], [-0.39, 8.81, 28.64], [-8.93, -4.91, 27.59], [-7.77, 4.11, 26.52], [-0.39, 8.82, 24.45], [-7.76, 4.13, 22.38], [-8.9, -4.9, 21.3], [-0.35, 8.79, 20.28], [-6.39, -1.38, 30.8], [-8.01, -1.78, 28.64], [-7.54, -0.21, 27.59], [-6.38, -1.38, 26.52], [-8.0, -1.76, 24.44], [-6.38, -1.36, 22.37], [-7.55, -0.18, 21.31], [-7.97, -1.72, 20.24], [-3.62, 8.03, 30.8], [-5.24, -2.56, 28.64], [-4.77, -0.99, 27.59], [-3.62, 8.03, 26.52], [-5.23, -2.55, 24.44], [-3.61, 8.02, 22.37], [-4.75, -0.99, 21.3], [-5.24, -2.55, 20.28], [-5.7, 6.07, 30.8], [-7.31, 5.67, 28.64], [-6.85, -2.95, 27.59], [-5.69, 6.07, 26.52], [-7.31, 5.7, 24.44], [-5.7, 6.07, 22.36], [-6.86, -2.92, 21.3], [-7.29, 5.7, 20.26]], "relaxed_positions_A": [[-0.75, -0.0, 7.69], [-2.99, 3.82, 7.69], [-2.99, 1.27, 7.69], [-0.74, 2.55, 7.6], [-3.78, 2.55, 9.77], [-1.52, 3.81, 9.76], [-1.52, 1.28, 9.77], [-3.76, -0.0, 9.76], [-0.75, -0.0, 11.83], [-2.99, 3.82, 11.84], [-2.99, 1.27, 11.84], [-0.76, 2.55, 11.84], [-3.77, 2.57, 13.89], [-1.51, 3.81, 13.89], [-1.55, 1.24, 13.9], [-3.82, 0.01, 13.93], [-0.76, -0.02, 16.0], [-2.93, 3.89, 15.94], [-3.06, 1.32, 15.95], [-0.73, 2.47, 15.91], [-3.76, 2.81, 17.97], [-1.39, 3.65, 17.95], [-1.75, 1.17, 17.99], [-4.01, 0.15, 18.11], [-0.75, 5.09, 7.69], [-2.99, -1.28, 7.69], [-2.99, 6.37, 7.69], [-0.74, 7.64, 7.6], [-3.78, 7.64, 9.77], [-1.52, 8.91, 9.76], [-1.52, 6.38, 9.77], [-3.76, 5.1, 9.76], [-0.75, 5.1, 11.83], [-2.99, -1.27, 11.84], [-2.99, 6.37, 11.84], [-0.76, 7.64, 11.84], [-3.77, 7.66, 13.94], [-1.55, 8.89, 13.93], [-1.52, 6.36, 13.93], [-3.76, 5.12, 13.92], [-0.72, 5.09, 15.99], [-3.01, -1.18, 16.04], [-2.93, 6.47, 16.03], [-0.73, 7.67, 16.04], [-3.8, 7.77, 18.18], [-1.63, 8.84, 18.16], [-1.33, 6.28, 18.15], [-3.53, 5.26, 18.09], [-5.24, 5.09, 7.69], [-7.49, -1.28, 7.69], [-7.49, -3.82, 7.69], [-5.24, -2.55, 7.6], [-8.28, -2.55, 9.77], [-6.02, -1.28, 9.76], [-6.02, 6.38, 9.77], [-8.26, 5.1, 9.76], [-5.25, 5.1, 11.83], [-7.49, -1.27, 11.84], [-7.49, -3.83, 11.84], [-5.25, -2.55, 11.84], [-8.25, -2.58, 13.9], [-6.04, -1.29, 13.94], [-6.02, 6.37, 13.94], [-8.28, 5.07, 13.94], [-5.17, 5.1, 16.03], [-7.52, -1.35, 16.02], [-7.43, -3.91, 16.04], [-5.23, -2.55, 16.05], [-8.31, -2.79, 18.1], [-6.09, -1.35, 18.16], [-5.94, 6.37, 18.18], [-8.41, 4.97, 18.13], [-5.24, -0.0, 7.69], [-7.49, 3.82, 7.69], [-7.49, 1.27, 7.69], [-5.24, 2.55, 7.6], [-8.28, 2.55, 9.77], [-6.02, 3.81, 9.76], [-6.02, 1.28, 9.77], [-8.26, -0.0, 9.76], [-5.25, -0.0, 11.83], [-7.49, 3.82, 11.84], [-7.49, 1.27, 11.84], [-5.25, 2.55, 11.84], [-8.26, 2.54, 13.93], [-6.03, 3.84, 13.93], [-6.04, 1.28, 13.92], [-8.26, -0.02, 13.93], [-5.34, -0.0, 16.03], [-7.46, 3.8, 16.05], [-7.51, 1.25, 16.03], [-5.26, 2.57, 15.97], [-8.26, 2.52, 18.19], [-5.99, 3.97, 18.15], [-6.05, 1.47, 18.14], [-8.18, -0.12, 18.12], [-0.85, 7.25, 30.79], [-2.46, 6.85, 28.63], [-2.0, 8.42, 27.59], [-0.84, 7.25, 26.52], [-2.46, 6.85, 24.45], [-0.86, 7.23, 22.39], [-1.98, 8.41, 21.34], [-2.49, 6.88, 20.28], [-2.93, 5.29, 30.79], [-4.54, 4.89, 28.63], [-4.08, 6.46, 27.59], [-2.92, 5.29, 26.52], [-4.53, 4.89, 24.44], [-2.94, 5.27, 22.35], [-4.09, 6.44, 21.31], [-4.6, 4.88, 20.28], [-0.16, 4.51, 30.79], [-1.77, 4.11, 28.63], [-1.31, 5.68, 27.59], [-0.15, 4.51, 26.52], [-1.77, 4.11, 24.43], [-0.18, 4.5, 22.35], [-1.33, 5.69, 21.29], [-1.82, 4.17, 20.24], [-5.0, 3.33, 30.79], [-6.61, 2.93, 28.63], [-6.15, 4.5, 27.59], [-4.99, 3.33, 26.52], [-6.59, 2.95, 24.45], [-4.99, 3.3, 22.35], [-6.18, 4.48, 21.33], [-6.66, 2.91, 20.29], [-2.23, 2.55, 30.79], [-3.85, 2.15, 28.63], [-3.38, 3.72, 27.59], [-2.23, 2.55, 26.52], [-3.82, 2.16, 24.43], [-2.23, 2.54, 22.31], [-3.4, 3.69, 21.24], [-3.88, 2.06, 20.24], [-8.46, -3.33, 30.79], [-1.08, 1.37, 28.63], [-0.61, 2.94, 27.59], [-8.45, -3.33, 26.52], [-1.07, 1.38, 24.44], [-8.46, -3.31, 22.36], [-0.62, 2.97, 21.24], [-0.98, 1.37, 20.25], [-7.08, 1.37, 30.79], [-8.69, 0.97, 28.63], [-8.23, 2.54, 27.59], [-7.07, 1.37, 26.52], [-8.68, 0.98, 24.45], [-7.06, 1.35, 22.39], [-8.22, 2.55, 21.38], [-8.7, 1.02, 20.31], [-4.31, 0.59, 30.79], [-5.92, 0.19, 28.63], [-5.46, 1.76, 27.59], [-4.3, 0.59, 26.52], [-5.89, 0.2, 24.45], [-4.28, 0.58, 22.35], [-5.47, 1.74, 21.29], [-5.92, 0.15, 20.28], [-1.54, -0.2, 30.79], [-3.15, -0.59, 28.63], [-2.69, 0.98, 27.59], [-1.53, -0.2, 26.52], [-3.13, -0.58, 24.44], [-1.53, -0.18, 22.36], [-2.65, 0.96, 21.23], [-3.13, -0.66, 20.28], [-7.77, 4.11, 30.79], [-0.39, 8.81, 28.63], [-8.92, -4.9, 27.59], [-7.76, 4.11, 26.52], [-0.38, 8.83, 24.45], [-7.76, 4.12, 22.4], [-8.9, -4.91, 21.32], [-0.35, 8.78, 20.31], [-6.39, -1.37, 30.79], [-8.0, -1.77, 28.63], [-7.54, -0.2, 27.59], [-6.38, -1.37, 26.52], [-8.0, -1.75, 24.44], [-6.38, -1.38, 22.39], [-7.54, -0.18, 21.33], [-7.97, -1.73, 20.27], [-3.62, 8.03, 30.79], [-5.23, -2.55, 28.63], [-4.77, -0.98, 27.59], [-3.61, 8.04, 26.52], [-5.22, -2.55, 24.45], [-3.61, 8.02, 22.39], [-4.75, -0.99, 21.32], [-5.23, -2.56, 20.31], [-5.69, 6.07, 30.79], [-7.31, 5.68, 28.63], [-6.84, -2.94, 27.59], [-5.69, 6.07, 26.52], [-7.3, 5.7, 24.45], [-5.7, 6.06, 22.38], [-6.85, -2.93, 21.32], [-7.29, 5.69, 20.29]], "largest_force_eV_per_A": 0.076}, "run_times": ["structure search with the learned potential PET-MAD and D3 (200 atoms): 138 s on 16 vCPUs (AMD EPYC).", "r²SCAN+rVV10 relaxation of a slab in our DFT code, 5 runs (96 to 200 atoms): 73 to 677 s each on 16 vCPUs (Intel Xeon).", "r²SCAN+rVV10 single point of a slab in our DFT code, 5 runs (96 to 200 atoms): 161 to 1,026 s each on 16 vCPUs (Intel Xeon)."]}